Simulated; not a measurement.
{"material": "Pd2Si", "structure_type": "Fe2P type", "space_group": "P-62m (189)", "method": "Plane-wave PAW DFT, on a perfect, fully ordered crystal. r²SCAN, PBEsol and RPBE each relaxed it at 0 K within its space group, and searched its primitive cell for a lower electronic or magnetic state. Each keeps its own lattice. The main method is r²SCAN, whose lattice and moments any further method takes, with no such search. Spin–orbit coupling is left out unless it's named. The linearised Boltzmann equation was solved with harmonic phonons and their couplings from density-functional perturbation theory. It leaves out thermal expansion, anharmonicity, defects, and scattering by other electrons or by spins. A mean resistivity is that of the mean conductivity. A mean free path is the Fermi surface's ρλ over the resistivity, unless it's weighted by the current.", "lab_check": "This method missed its lab check. At room temperature the main method differed from the measured phonon-limited resistivities of 10 compounds by a factor of 1.6 on average (7 too low). Studies of one compound can differ by 70%. It differed from 16 less certain values, most of which include defects' resistance, by a factor of 1.9 on average (15 too low).", "conventional_cell_by_method": {"r²SCAN": {"a_A": 6.4716, "c_A": 3.501}, "PBEsol": {"a_A": 6.4622, "c_A": 3.4525}, "RPBE": {"a_A": 6.5682, "c_A": 3.5479}}, "primitive_cell_in_r²SCAN": {"vectors_A": [[6.4716, 0.0, 0.0], [-3.2358, 5.6046, 0.0], [0.0, 0.0, 3.501]], "fractional_sites": [["Si", 0.3333, 0.6667, 0.0], ["Si", 0.6667, 0.3333, 0.0], ["Si", 0.0, 0.0, 0.5], ["Pd", 0.7353, 0.0, 0.0], ["Pd", 0.0, 0.7353, 0.0], ["Pd", 0.2647, 0.2647, 0.0], ["Pd", 0.3936, 0.0, 0.5], ["Pd", 0.0, 0.3936, 0.5], ["Pd", 0.6064, 0.6064, 0.5]]}, "doubts": ["Some of these results are doubtful; see the notes after them."], "by_method": {"r²SCAN": {"resistivity_uohm_cm": {"295 K": {"along a": 24.6, "along c": 18.2, "mean": 22.0}, "373 K": {"along a": 31.4, "along c": 23.3, "mean": 28.2}, "673 K": {"along a": 57.3, "along c": 43.1, "mean": 51.6}}, "at_295_K": {"mean_free_path_nm": {"along a": 8.91, "along c": 7.87}, "current_weighted_mean_free_path_nm": {"along a": 9.36, "along c": 8.59}}, "on_the_0_K_Fermi_surface": {"electron_phonon_coupling": 0.363, "transport_coupling": {"along a": 0.391, "along c": 0.432}, "log_mean_phonon_meV": 9.05, "squared_plasma_energy_eV2": {"along a": 17.7, "along c": 25.7}}}, "PBEsol": {"resistivity_uohm_cm": {"295 K": {"along a": 22.6, "along c": 16.4, "mean": 20.1}, "373 K": {"along a": 29.0, "along c": 21.1, "mean": 25.7}, "673 K": {"along a": 53.1, "along c": 38.9, "mean": 47.3}}, "at_295_K": {"mean_free_path_nm": {"along a": 10.0, "along c": 8.69}, "current_weighted_mean_free_path_nm": {"along a": 10.4, "along c": 9.44}}, "on_the_0_K_Fermi_surface": {"electron_phonon_coupling": 0.309, "transport_coupling": {"along a": 0.326, "along c": 0.374}, "log_mean_phonon_meV": 10.1, "squared_plasma_energy_eV2": {"along a": 16.2, "along c": 24.4}}}, "RPBE": {"resistivity_uohm_cm": {"295 K": {"along a": 27.1, "along c": 19.9, "mean": 24.2}, "373 K": {"along a": 34.6, "along c": 25.3, "mean": 30.8}, "673 K": {"along a": 62.8, "along c": 46.7, "mean": 56.3}}, "at_295_K": {"mean_free_path_nm": {"along a": 8.13, "along c": 7.18}, "current_weighted_mean_free_path_nm": {"along a": 8.45, "along c": 7.76}}, "on_the_0_K_Fermi_surface": {"electron_phonon_coupling": 0.369, "transport_coupling": {"along a": 0.4, "along c": 0.446}, "log_mean_phonon_meV": 8.23, "squared_plasma_energy_eV2": {"along a": 16.5, "along c": 24.5}}}, "r²SCAN with spin–orbit coupling": {"resistivity_uohm_cm": {"295 K": {"along a": 25.3, "along c": 18.6, "mean": 22.6}, "373 K": {"along a": 32.4, "along c": 23.9, "mean": 29.0}, "673 K": {"along a": 58.8, "along c": 44.0, "mean": 52.8}}, "at_295_K": {"mean_free_path_nm": {"along a": 8.76, "along c": 7.72}, "current_weighted_mean_free_path_nm": {"along a": 9.21, "along c": 8.42}}, "on_the_0_K_Fermi_surface": {"electron_phonon_coupling": 0.366, "transport_coupling": {"along a": 0.394, "along c": 0.435}, "log_mean_phonon_meV": 9.03, "squared_plasma_energy_eV2": {"along a": 17.3, "along c": 25.3}}}}, "mean_resistivity_at_295_K": {"range_across_methods_as_percent_of_their_mean": 19.0, "over_copper's_in_the_same_functional": {"r²SCAN": 13.3, "PBEsol": 12.4, "RPBE": 13.0, "r²SCAN with spin–orbit coupling": 13.6}}, "convergence_in_r²SCAN_at_295_K": {"meshes": {"electrons": [12, 12, 16], "phonons": [3, 3, 4], "scattering": [12, 12, 16]}, "compared_with": "only a scattering mesh of half the divisions", "largest_change_of_the_resistivity_along_an_axis_percent": -0.4}, "notes_on_the_results": {"doubts": ["In r²SCAN, RPBE and r²SCAN with spin–orbit coupling the program warned that its phonons hadn't converged with their meshes."]}, "run_times": ["r²SCAN relaxation of the crystal, with a search for lower electronic states, in the DFT code (9 atoms): 99 s on 16 vCPUs (AMD EPYC).", "PBEsol relaxation of the crystal, with a search for lower electronic states, in the DFT code (9 atoms): 49 s on 32 vCPUs (AMD EPYC).", "RPBE relaxation of the crystal, with a search for lower electronic states, in the DFT code (9 atoms): 68 s on 32 vCPUs (AMD EPYC).", "r²SCAN phonons and phonon-limited resistivity, in the DFT code, 2 runs (9 atoms): 1,968 to 2,105 s each on 32 vCPUs (AMD EPYC).", "PBEsol phonons and phonon-limited resistivity, in the DFT code, 2 runs (9 atoms): 892 to 1,112 s each on 32 vCPUs (AMD EPYC).", "RPBE phonons and phonon-limited resistivity, in the DFT code, 2 runs (9 atoms): 858 to 880 s each on 32 vCPUs (AMD EPYC).", "phonons and phonon-limited resistivity in the DFT code, with no result as it passed its time limit, 2 runs: 18,004 s each on 32 vCPUs (AMD EPYC).", "r²SCAN with spin–orbit coupling phonons and phonon-limited resistivity, in the DFT code, 2 runs (9 atoms): 461 to 493 s each on one H200."]}